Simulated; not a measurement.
{"formula": "YB2C2", "space_group": "P4/mbm", "property": "Seebeck coefficient against doping and temperature", "of": {"carriers": "holes"}, "method": {"name": "Boltzmann equation at a constant relaxation time, on HSE06's bands with spin–orbit coupling, as our own script fitted them to its levels and r²SCAN's", "program": "The DFT code and BoltzTraP2 26.3.1", "known_error": "In our tests on five undoped semimetals at 300 K, it had the wrong sign in two, and missed the measured coefficients by 8 to 79 μV/K, while it gave another, Fe₂VAl, a false gap of about 1 eV. In later tests with the DFT code on ScAs and WSi₂, whose bands overlap by over 1 eV, it had the right signs, and missed their small coefficients by up to 7 μV/K. Our only test on a doped crystal whose bands overlap by over 0.1 eV in r²SCAN was Cu₃SbSe₄, which is really a semiconductor, and there it missed measured coefficients by up to 370 μV/K."}, "notes": ["Each mass is that of one parabolic band with as many holes and the same conductivity or Seebeck coefficient. Those are of the holes alone, and count the undoped crystal's own among them. The Seebeck mass is null where no such band was found.", "The values without an axis are for grains of all orientations side by side.", "While one sign of carrier conducts, the coefficient depends on how the relaxation time changes with energy, and not on its length. The second set of values has scattering in proportion to the density of states, which in doped crystals missed measurements by more, nearly always falling short, and sometimes had the wrong sign. Among undoped semimetals it had the measured sign in CoSi, NbP, NbAs, TaAs and ScAs, but on r²SCAN's bands not in Fe₂VAl.", "Doping only moves the Fermi level in the static crystal's bands, which is crude at 10²¹ per cm³. Phonon drag and polarons are left out, and whether the crystal can be so doped or so heated isn't calculated."], "caution": "Some of these results are doubtful; see the notes after them.", "structure": {"cell": {"a": 5.336, "c": 3.578}, "sites": [["Y", "2a", 0, 0, 0], ["B", "4h", 0.1366, 0.6366, 0.5], ["C", "4h", 0.338, 0.838, 0.5]], "relaxed_in": "r²SCAN", "starting_structure": "a calculated one from the Materials Project"}, "values": {"net_doping_per_cm3": [1e+18, 1e+19, 1e+20, 1e+21], "seebeck_coefficient_microvolt_per_K": {"300 K": [-4, -4, -5, -5], "600 K": [-9, -9, -9, -10], "900 K": [-12, -12, -12, -13]}, "seebeck_coefficient_with_scattering_by_density_of_states_microvolt_per_K": {"300 K": [-2, -2, -2, -1], "600 K": [-2, -2, -1, 2], "900 K": [0, 0, 1, 4]}, "seebeck_coefficient_by_axis_microvolt_per_K": {"a": {"300 K": [-1, -1, -2, -1], "600 K": [-3, -3, -3, -3], "900 K": [-5, -5, -5, -5]}, "c": {"300 K": [-10, -10, -11, -14], "600 K": [-20, -20, -21, -25], "900 K": [-27, -27, -28, -31]}}, "conductivity_over_relaxation_time_1e18_per_ohm_m_s": {"300 K": [610, 610, 600, 580], "600 K": [600, 600, 600, 580], "900 K": [600, 600, 600, 580]}, "conductivity_over_relaxation_time_by_axis_1e18_per_ohm_m_s": {"a": {"300 K": [610, 610, 610, 600], "600 K": [610, 610, 610, 600], "900 K": [610, 610, 610, 600]}, "c": {"300 K": [600, 600, 600, 540], "600 K": [590, 590, 590, 530], "900 K": [580, 580, 580, 530]}}, "undoped_seebeck_coefficient_microvolt_per_K": {"300 K": -4, "600 K": -9, "900 K": -12}, "undoped_seebeck_coefficient_with_scattering_by_density_of_states_microvolt_per_K": {"300 K": -2, "600 K": -2, "900 K": 0}, "undoped_seebeck_coefficient_by_axis_microvolt_per_K": {"a": {"300 K": -1, "600 K": -3, "900 K": -5}, "c": {"300 K": -10, "600 K": -20, "900 K": -27}}, "undoped_conductivity_over_relaxation_time_1e18_per_ohm_m_s": {"300 K": 610, "600 K": 600, "900 K": 600}, "undoped_conductivity_over_relaxation_time_by_axis_1e18_per_ohm_m_s": {"a": {"300 K": 610, "600 K": 610, "900 K": 610}, "c": {"300 K": 600, "600 K": 590, "900 K": 580}}, "undoped_carriers_of_each_sign_per_cm3": {"300 K": 3.5e+21, "600 K": 3.5e+21, "900 K": 3.6e+21}, "fermi_level_below_the_valence_band_top_eV": {"300 K": [0.91, 0.91, 0.92, 0.98], "600 K": [0.91, 0.91, 0.92, 0.98], "900 K": [0.92, 0.92, 0.92, 0.98]}, "conductivity_mass_in_electron_masses": {"300 K": [0.38, 0.38, 0.38, 0.41], "600 K": [0.38, 0.38, 0.39, 0.42], "900 K": [0.39, 0.39, 0.39, 0.43]}, "seebeck_mass_in_electron_masses": {"300 K": [0.35, 0.35, 0.34, null], "600 K": [0.36, 0.36, 0.35, 0.3], "900 K": [0.38, 0.38, 0.38, 0.34]}, "overlap_of_these_bands_eV": 2.58}, "ground_state": {"method": "r²SCAN", "program": "dft", "energy_above_hull_meV_per_atom": 0, "magnetic_order": "none"}, "notes_on_the_results": {"notes": ["The bands are r²SCAN's, corrected by a fit to HSE06's own levels at 64 k-points. Near the edges the fit misses a point that is left out of it by about 1 meV, on average.", "The bands have an overlap of 2.58 eV, against an overlap of 2.28 eV in r²SCAN with spin–orbit coupling. A narrow gap or an overlap can change much with the method, and these results with it.", "Within 0.3 eV of their top, the valence bands have maxima at a point near k = (0.5, 0, 0.12) (4 valleys) and at a point near k = (0.5, 0.5, 0.24) (2 valleys, 0.05 eV lower). Here k is in the reciprocal axes of the conventional cell. Valleys with a barrier of under 15 meV between them count as one.", "BoltzTraP2 interpolated the bands from 784 k-points that symmetry leaves distinct, and misses further points in and around the overlap by about 8 meV.", "If the real crystal has a gap, even HSE06 may leave it too narrow or closed, since the structure was relaxed without one, which can move the bonds that set it.", "The undoped crystal's own electrons and holes change the coefficient by 10 μV/K or more up to 10²¹ per cm³ at 300 K, up to 10²¹ at 600 K and up to 10²¹ at 900 K, and the second set's often at heavier doping and lower temperature too. Those values, of which some even have their sign reversed, hang on the overlap, and on giving electrons and holes the same relaxation time.", "The undoped values hang on the overlap, and the coefficient above all on the assumption that electrons and holes have the same relaxation time.", "No doping that was calculated gives the coefficient the carriers' own sign, so they have no power factor."]}, "run_times": {"this_property": ["r²SCAN+SOC single point with band energies, 10 runs (10 atoms, 504 k-points): from 9 s (bands at 17 k-points) to 18 s (bands at 124 k-points) on 16 vCPUs (AMD EPYC), summing to 2.3 min.", "Gaussian-process model of a hybrid's correction to the bands, 3 runs: 1 to 2 s each on 4 vCPUs (AMD EPYC), summing to 5 s.", "HSE06+SOC single point with band energies, 2 runs (10 atoms, 64 k-points, light settings): 4.2 min (bands at 20 k-points) and 6.2 min (bands at 28 k-points) on 16 vCPUs (AMD EPYC).", "BoltzTraP2, band interpolation and Boltzmann transport (10 atoms, 8 bands, 784 irreducible k-points): 30 s on 4 vCPUs (AMD EPYC).", "BoltzTraP2, band interpolation and search for valleys (10 atoms, 8 bands, 784 irreducible k-points): 26 s on 4 vCPUs (AMD EPYC).", "Together these used 3.5 vCPU-hours."]}}